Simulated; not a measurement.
{"formula": "C10H10B2N4", "space_group": "P2_1/m", "property": "orbital make-up of the electronic states", "method": {"name": "r²SCAN+rVV10, with Löwdin's projections of the states", "program": "our DFT code", "known_error": "In our tests on 61 crystals, our DFT code and VASP agreed within 0.05 eV on a centre and 1 point on a share nine times in ten, but another choice of orbitals often changes a share by 10 to 60% of itself, and typically moves a centre by 0.1 eV, or by 0.3 for an early metal's d and 0.7 for a metal's p."}, "notes": ["Our DFT code projects the states on free atoms' orbitals, made orthogonal by Löwdin's method, and our own script averages over energy, so counts and shares are approximate.", "A shell's centre is the mean energy of the middle 80% of its filled states, over all its element's atoms, and its marks are the means around their 10% and 90% points. Its count includes its share of the bonds, so a formally empty shell has one too.", "Energies are from the valence-band top, and states are counted down to −12 eV. A shell may have gaps between its marks, so its centre is a mean and needn't be a level. Weight in a distant band can pull a mark far out, and the centre too.", "The shares of the highest filled and the lowest empty state are means over any states that are degenerate with them. Those within 0.3 eV can differ, since a flatter band nearby can outweigh that state.", "The rest of the states lies in shells that aren't named, such as most elements' outer s, or in no orbital, as between the atoms.", "The remaining notes are on the crystal's structure and ground state.", "In a crystal of molecules, the gap in r²SCAN+rVV10 was typically 35 to 45% narrower than by G₀W₀ in our tests."], "caution": "Some of these results are doubtful; see the notes after them.", "values": {"filled_shells": {"C 2p": {"electrons_per_atom": 2.8, "centre_eV": -4.41, "lower_mark_eV": -9.6, "upper_mark_eV": -0.5}, "H 1s": {"electrons_per_atom": 0.8, "centre_eV": -5.19, "lower_mark_eV": -9.6, "upper_mark_eV": -1.3}, "B 2p": {"electrons_per_atom": 2.1, "centre_eV": -3.34, "lower_mark_eV": -7.1, "upper_mark_eV": -1.1}, "N 2p": {"electrons_per_atom": 3.3, "centre_eV": -5.84, "lower_mark_eV": -10.6, "upper_mark_eV": -1.1}}, "shares_within_0.3_eV_of_the_valence_band_top_percent": {"C 2p": 73, "N 2p": 17, "H 1s": 5, "B 2p": 3, "the rest": 1}, "shares_within_0.3_eV_of_the_conduction_band_bottom_percent": {"C 2p": 59, "N 2p": 30, "H 1s": 5, "B 2p": 1, "the rest": 6}, "shares_of_the_highest_filled_state_percent": {"C 2p": 63, "N 2p": 20, "H 1s": 9, "B 2p": 6, "the rest": 1}, "shares_of_the_lowest_empty_state_percent": {"C 2p": 55, "N 2p": 32, "H 1s": 7, "B 2p": 1, "the rest": 5}}, "structure": {"cell": {"a": 4.062, "b": 15.63, "c": 8.115, "beta": 93.68}, "sites": [["C", "4f", 0.0596, 0.1066, 0.2341], ["C", "4f", 0.1712, 0.0351, 0.2438], ["C", "4f", 0.3096, 0.5474, 0.2551], ["C", "4f", 0.3653, 0.5979, 0.3968], ["C", "4f", 0.4228, 0.5972, 0.1269], ["H", "2e", 0.0225, 0.25, 0.8774], ["H", "2e", 0.0816, 0.25, 0.5244], ["H", "2e", 0.4175, 0.25, 0.0411], ["H", "2e", 0.51, 0.25, 0.4116], ["H", "4f", 0.0397, 0.6695, 0.7736], ["H", "4f", 0.3104, 0.5856, 0.5228], ["H", "4f", 0.4228, 0.5845, -0.0036], ["B", "2e", 0.3188, 0.25, 0.8978], ["B", "2e", 0.3794, 0.25, 0.5405], ["N", "4f", 0.5037, 0.6712, 0.3543], ["N", "4f", 0.4615, 0.1708, 0.8106]], "relaxed_in": "r²SCAN+rVV10", "starting_structure": "a measured one from the Crystallography Open Database"}, "ground_state": {"method": "r²SCAN+rVV10", "program": "our DFT code", "energy_above_hull_meV_per_atom": 495, "magnetic_order": "none"}, "notes_on_the_results": {"notes": ["What a shell has below the lowest energy that is counted, as in the 2s bands of N, O and F, is left out, so its count can be short. That limit may run through a band here, so the marks and centres of N 2p may depend on it.", "The remaining notes are on the crystal's structure and ground state.", "Its volume ends 9% smaller than in the measured structure from which it began. The calculation leaves out thermal and zero-point expansion."]}, "run_times": {"this_property": ["Our DFT code, r²SCAN+rVV10 single point with density of states (52 atoms, 54 k-points, 392-point k-mesh for the density of states): 82 s on 16 vCPUs (AMD EPYC)."]}}